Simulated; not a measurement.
{"property": "core-level binding energies and their shifts (XPS)", "surface": "bare NiAl(110)", "species": "GaEt3 (triethylgallium), after a reaction on the surface. It is split into C4H10Ga (bonded to the surface's Al and Ni) and C2H5 (bonded to the surface's Al and Ni). Within the adsorbate 1 Ga–C bond opened.", "structure_from": "r²SCAN+rVV10 in our DFT code relaxed it, after a search with a learned potential. That search was for the whole adsorbate and met this product on the way, so other products may lie lower, and the barrier to it wasn't calculated. In that functional it lies at -1.58 eV from the clean slab and the free adsorbate.", "series": ["Core levels of the products of the adsorption of compounds of Ga on bare NiAl(110), changing the ligands", "Core levels of the products of the adsorption of GaEt3 on bare silicides and aluminides, changing the compound"], "slab": "The slab was cut from the bulk crystal, with 4 atomic layers. The lowest 2 are held at the bulk's places. Here its cell has 32 Ni, 32 Al, Ga, 6 C and 15 H in all, on 0.92 nm², which makes 1.08 of the added species per nm².", "definition": "A binding energy is the energy that takes one electron out of that atom's core shell, with the other electrons relaxed and the nuclei held, as in the main line of an X-ray photoelectron spectrum (XPS). It counts from the Fermi level. For a shift from a gas, the clean face's work function is added. A shift is this line less the other, so that a positive one is a higher binding energy. Its initial-state part is the change in the depth of the shell's Kohn–Sham level without a hole, and its final-state part is the rest, which is negative where the hole is better screened. Satellites, multiplets and vibrations are left out.", "method": "Plane-wave PAW DFT in VASP 6.6.1, in r²SCAN, RPBE and PBEsol, all on that one structure, with a cutoff of 450 eV, real-space projectors, Gaussian smearing of 0.15 eV, a Γ-centred 3×3 mesh, and the Coulomb kernel cut off across the vacuum. The PAW files are Ni, Al_GW, Ga_d, C and H. Each energy is the difference of two self-consistent total energies, with and without the hole (ΔSCF). The hole is spherical and has no spin, and the rest of the core is frozen. The runs have no spin. The electron goes to the Fermi level. Our own classical correction, for a charge and its mirror image with the calculated dipole, takes out the repulsion of the hole's periodic images. Charges are Bader's, from critic2, and count the hole's own. They're only a rough guide to a shift, since a hole makes its atom's basin swell, and the border between two atoms of one element moves easily. So a species' gain of Bader electrons overstates what the hole draws from the slab, most of all where its atom is bonded to the surface. A bond here is a distance within about 0.4 Å of the sum of two covalent radii.", "scale": "The calculation gives only differences, so each functional is made to match one measured line of each element, which no shift depends on: Ga 2p3/2 at 1116.4 eV from the Fermi level in gallium (as given by the X-Ray Data Booklet); C 1s at 290.84 eV in CH4 gas (as given by Wang and Chong, 2025); Ni 2p3/2 at 852.8 eV from the Fermi level in NiAl (as given by Hsu et al., 1988); Al 2p3/2 at 72.7 eV from the Fermi level in aluminium (as given by Preobrajenski et al., 2021).", "known_errors": "Our lab check was on faces of metals, clean and with atoms or small molecules. r²SCAN missed 19 measured shifts of the substrate's own top atoms by 0.07 eV on average, or 20% of their mean size (RPBE by 0.06 eV and PBEsol by 0.06 eV), and by 0.1 at most, and had the right sign in 15 of the 15 of 0.2 eV or more. It missed 34 binding energies by 0.20 eV on average, or 0.05% (RPBE by 0.26 eV and PBEsol by 0.27 eV), and by 0.7 at most. In a change of those from one species or surface to another it missed by 0.29 eV, or 23% of the changes' mean size. That met our own marks. It had no case like this one, with such a species on this sort of substrate, so these values' errors may be larger. The scale of Ga and Al is set in a metallic crystal, and carries over to other materials less well. On such scales r²SCAN's binding energies of gases were off from measurements by -0.1 to +0.1 eV for Sn, -1.2 to -0.3 eV for Ti, -1.1 to -0.3 eV for Cr, +0.3 to +0.4 eV for Fe and +0.2 to +0.9 eV for Co (at most 0.3%), and no other element was tested. A distance between such a line and another element's has that error too, and shifts between like compounds should be surer. On the molecules by which we chose the PAW files, r²SCAN's shifts differed on average from those of all-electron PySCF, whose whole core relaxes, by 0.04 eV for Ga (2%; 4 molecules; 0.29 eV in the final-state part alone), 0.05 eV for C (1%; 10 molecules; 0.03 eV in the final-state part alone), 0.08 eV for Ni (8%; 3 molecules; 0.23 eV in the final-state part alone) and 0.15 eV for Al (6%; 6 molecules; 0.09 eV in the final-state part alone). In tests on Al, Cu or Ru, a line moved by 0.02 eV on average and 0.07 at most with the holes twice as far apart, at the same coverage (6 holes, in PBEsol); by 0.01 eV on average and 0.02 at most with a finer k-mesh (6 holes, in PBEsol); by 0.04 eV on average and 0.14 at most with a cutoff of 600 eV and exact projectors (6 holes, in r²SCAN). At the top of a tall species the holes' distance moved one by 0.11 eV. No thicker slab of a metal was tested. No shift of a surface species from a free molecule was checked against measurements, and such a one also has the error of the face's vacuum level. The lines are for this coverage, and include the field of the species in the other cells. In three PBEsol tests outside metals, a quarter of the coverage moved a line by 0.14 to 0.37 eV, or 14 to 27% of the species' change to the vacuum level. A line also depends on its structure: bonds 0.02 Å shorter moved one molecule's Hf 4f by 0.22 eV.", "substrate": {"about": "Its own lines are of a hole in a supercell of 128 atoms of the bulk crystal, at the slab's calculated lattice. The scales' crystals have lattices of their own, so even a pure metal's line can differ a little from the one that sets its scale.", "binding_energy_eV": {"Ni 2p3/2": {"r²SCAN": 852.87, "RPBE": 852.87, "PBEsol": 852.87}, "Al 2p3/2": {"r²SCAN": 72.42, "RPBE": 72.48, "PBEsol": 72.46}}, "clean_face's_work_function_eV": {"r²SCAN": 4.83, "RPBE": 4.62, "PBEsol": 4.81}, "work_function_with_the_species_in_r²SCAN_eV": 4.13}, "lines": [{"line": "Ga 2p3/2", "atom": "Ga1", "which_is": "Ga in C4H10Ga, bonded to 2 C, and to 2 Ni and Al of the surface", "atoms_like_it_with_itself": 1, "bond_lengths_ang": {"C": [2.01, 2.02], "surface Ni": [2.51, 2.51], "surface Al": [2.82]}, "height_over_the_clean_face's_outermost_heavy_atom_ang": 1.9, "binding_energy_eV": {"r²SCAN": 1116.04, "RPBE": 1116.06, "PBEsol": 1116.03}, "shifts": [{"from": "free GaEt3's Ga bonded to 3 C", "eV": {"r²SCAN": -1.9, "RPBE": -1.94, "PBEsol": -1.82}, "initial-state_part_in_r²SCAN_eV": 1.02, "final-state_part_in_r²SCAN_eV": -2.92}], "in_r²SCAN": {"bader_charge_without_and_with_the_hole_e": [0.73, 0.64], "species'_gain_of_bader_electrons_with_the_hole": 1.0, "correction_for_the_hole's_images_already_included_eV": -0.01}}, {"line": "C 1s", "atom": "C2", "which_is": "C in C2H5, bonded to 2 H and C, and to Al and 2 Ni of the surface", "atoms_like_it_with_itself": 1, "bond_lengths_ang": {"H": [1.11, 1.11], "C": [1.55], "surface Al": [2.13], "surface Ni": [2.35, 2.36]}, "height_over_the_clean_face's_outermost_heavy_atom_ang": 1.7, "binding_energy_eV": {"r²SCAN": 283.89, "RPBE": 283.96, "PBEsol": 284.05}, "shifts": [{"from": "free GaEt3's C bonded to 2 H, C and Ga", "eV": {"r²SCAN": -0.77, "RPBE": -0.87, "PBEsol": -0.74}, "initial-state_part_in_r²SCAN_eV": 2.08, "final-state_part_in_r²SCAN_eV": -2.85}], "in_r²SCAN": {"bader_charge_without_and_with_the_hole_e": [-0.67, -1.27], "species'_gain_of_bader_electrons_with_the_hole": 0.55, "correction_for_the_hole's_images_already_included_eV": -0.01}}, {"line": "C 1s", "atom": "C3", "which_is": "C in C4H10Ga, bonded to 2 H, C and Ga", "atoms_like_it_with_itself": 2, "bond_lengths_ang": {"H": [1.09, 1.1], "C": [1.53], "Ga": [2.01]}, "height_over_the_clean_face's_outermost_heavy_atom_ang": 3.2, "binding_energy_eV": {"r²SCAN": 283.35, "RPBE": 283.44, "PBEsol": 283.52}, "shifts": [{"from": "free GaEt3's C bonded to 2 H, C and Ga", "eV": {"r²SCAN": -1.31, "RPBE": -1.39, "PBEsol": -1.28}, "initial-state_part_in_r²SCAN_eV": 0.88, "final-state_part_in_r²SCAN_eV": -2.19}], "in_r²SCAN": {"bader_charge_without_and_with_the_hole_e": [-0.3, -1.17], "species'_gain_of_bader_electrons_with_the_hole": 0.62, "correction_for_the_hole's_images_already_included_eV": -0.08}}, {"line": "C 1s", "atom": "C4", "which_is": "C in C2H5, bonded to 3 H and C", "atoms_like_it_with_itself": 1, "bond_lengths_ang": {"H": [1.09, 1.09, 1.09], "C": [1.55]}, "height_over_the_clean_face's_outermost_heavy_atom_ang": 2.8, "binding_energy_eV": {"r²SCAN": 284.61, "RPBE": 284.66, "PBEsol": 284.65}, "shifts": [{"from": "free GaEt3's C bonded to 3 H and C", "eV": {"r²SCAN": -0.88, "RPBE": -1.0, "PBEsol": -0.89}, "initial-state_part_in_r²SCAN_eV": 1.37, "final-state_part_in_r²SCAN_eV": -2.25}], "in_r²SCAN": {"bader_charge_without_and_with_the_hole_e": [0.0, -1.1], "species'_gain_of_bader_electrons_with_the_hole": 0.51, "correction_for_the_hole's_images_already_included_eV": -0.05}}, {"line": "C 1s", "atom": "C5", "which_is": "C in C4H10Ga, bonded to 3 H and C", "atoms_like_it_with_itself": 2, "bond_lengths_ang": {"H": [1.09, 1.09, 1.09], "C": [1.53]}, "height_over_the_clean_face's_outermost_heavy_atom_ang": 3.7, "binding_energy_eV": {"r²SCAN": 284.52, "RPBE": 284.59, "PBEsol": 284.56}, "shifts": [{"from": "free GaEt3's C bonded to 3 H and C", "eV": {"r²SCAN": -0.97, "RPBE": -1.06, "PBEsol": -0.97}, "initial-state_part_in_r²SCAN_eV": 0.85, "final-state_part_in_r²SCAN_eV": -1.82}], "in_r²SCAN": {"bader_charge_without_and_with_the_hole_e": [0.06, -1.08], "species'_gain_of_bader_electrons_with_the_hole": 0.56, "correction_for_the_hole's_images_already_included_eV": -0.15}}, {"line": "Ni 2p3/2", "atom": "Ni6", "which_is": "surface Ni bonded to 6 Al and 4 Ni, and to C of the species", "atoms_like_it_with_itself": 2, "bond_lengths_ang": {"Al": [2.43, 2.43, 2.48, 2.51, 2.52, 2.52], "Ni": [2.82, 2.84, 2.84, 2.93], "species C": [2.36]}, "height_over_the_clean_face's_outermost_heavy_atom_ang": -0.1, "binding_energy_eV": {"r²SCAN": 852.44, "RPBE": 852.45, "PBEsol": 852.46}, "shifts": [{"from": "the substrate's own line", "eV": {"r²SCAN": -0.43, "RPBE": -0.43, "PBEsol": -0.41}, "initial-state_part_in_r²SCAN_eV": -0.36, "final-state_part_in_r²SCAN_eV": -0.07}], "in_r²SCAN": {"bader_charge_without_and_with_the_hole_e": [-1.34, -0.57], "correction_for_the_hole's_images_already_included_eV": 0.0}}, {"line": "Al 2p3/2", "atom": "Al7", "which_is": "surface Al bonded to 6 Ni and 4 Al, and to C of the species", "atoms_like_it_with_itself": 1, "bond_lengths_ang": {"Ni": [2.45, 2.45, 2.51, 2.52, 2.53, 2.53], "Al": [2.88, 2.9, 2.9, 2.94], "species C": [2.13]}, "height_over_the_clean_face's_outermost_heavy_atom_ang": 0.0, "binding_energy_eV": {"r²SCAN": 72.47, "RPBE": 72.53, "PBEsol": 72.52}, "shifts": [{"from": "the substrate's own line", "eV": {"r²SCAN": 0.05, "RPBE": 0.06, "PBEsol": 0.07}, "initial-state_part_in_r²SCAN_eV": 0.14, "final-state_part_in_r²SCAN_eV": -0.09}], "in_r²SCAN": {"bader_charge_without_and_with_the_hole_e": [1.82, 0.36], "correction_for_the_hole's_images_already_included_eV": 0.0}}, {"line": "Ni 2p3/2", "atom": "Ni8", "which_is": "surface Ni bonded to 6 Al and 4 Ni, and to Ga of the species", "atoms_like_it_with_itself": 2, "bond_lengths_ang": {"Al": [2.39, 2.42, 2.48, 2.48, 2.49, 2.5], "Ni": [2.75, 2.81, 2.81, 2.93], "species Ga": [2.51]}, "height_over_the_clean_face's_outermost_heavy_atom_ang": -0.2, "binding_energy_eV": {"r²SCAN": 852.81, "RPBE": 852.79, "PBEsol": 852.78}, "shifts": [{"from": "the substrate's own line", "eV": {"r²SCAN": -0.07, "RPBE": -0.08, "PBEsol": -0.09}, "initial-state_part_in_r²SCAN_eV": -0.12, "final-state_part_in_r²SCAN_eV": 0.05}], "in_r²SCAN": {"bader_charge_without_and_with_the_hole_e": [-1.74, -0.93], "correction_for_the_hole's_images_already_included_eV": 0.0}}, {"line": "Al 2p3/2", "atom": "Al9", "which_is": "surface Al bonded to 6 Ni and 4 Al, and to Ga of the species", "atoms_like_it_with_itself": 1, "bond_lengths_ang": {"Ni": [2.46, 2.46, 2.48, 2.49, 2.54, 2.54], "Al": [2.84, 2.85, 2.87, 2.94], "species Ga": [2.82]}, "height_over_the_clean_face's_outermost_heavy_atom_ang": 0.0, "binding_energy_eV": {"r²SCAN": 72.48, "RPBE": 72.55, "PBEsol": 72.55}, "shifts": [{"from": "the substrate's own line", "eV": {"r²SCAN": 0.06, "RPBE": 0.07, "PBEsol": 0.1}, "initial-state_part_in_r²SCAN_eV": 0.28, "final-state_part_in_r²SCAN_eV": -0.22}], "in_r²SCAN": {"bader_charge_without_and_with_the_hole_e": [1.61, -0.04], "correction_for_the_hole's_images_already_included_eV": 0.0}}], "agreement_of_the_functionals": {"shifts_whose_sign_they_agree_on": 6, "shifts_whose_sign_they_disagree_on": 0, "other_shifts_within_0.1_eV_of_zero_in_one_or_more": 3, "their_mean_span": "0.07 eV, or 10% of the shifts' mean size"}, "clean_face's_top_atoms'_binding_energies_in_r²SCAN_eV": ["Al bonded to 6 Ni and 4 Al, 0.0 Å deep: 72.25", "Ni bonded to 6 Al and 4 Ni, 0.2 Å deep: 852.50", "Al bonded to 8 Ni and 6 Al, 2.1 Å deep: 72.27", "Ni bonded to 8 Al and 6 Ni, 2.1 Å deep: 852.83"], "structure": {"about": "In Å, with z along the outward normal. The atoms with lines are numbered, and the rest of the species and the slab's nearest atoms follow.", "cell_ang": [[11.43, 0.0, 0.0], [-5.715, 8.082, 0.0], [0.0, 0.0, 21.0]], "atoms": ["Ga1 0.00 0.00 0.00", "C2 -5.70 0.76 -0.29", "C3 -0.29 1.57 1.22", "C4 -5.70 1.83 0.83", "C5 1.67 -1.63 1.78", "Ni6 -7.12 0.03 -2.04", "Al7 -5.71 2.11 -1.94", "Ni8 1.38 0.04 -2.10", "Al9 0.00 -2.04 -1.96", "H -4.84 2.50 0.74", "H -6.60 2.44 0.79", "H -5.65 1.34 1.80", "H -6.56 0.09 -0.10", "H -4.82 0.10 -0.12", "C -1.71 1.57 1.77", "H -1.98 0.61 2.22", "H -1.86 2.34 2.53", "H -2.44 1.77 0.97", "H -0.06 2.54 0.76", "H 0.44 1.42 2.03", "C 0.26 -1.61 1.19", "H 2.42 -1.85 1.00", "H 1.95 -0.67 2.23", "H 1.78 -2.40 2.55", "H -0.48 -1.45 1.98", "H 0.02 -2.56 0.72", "Ni -4.29 0.03 -2.03", "Al 0.01 0.02 -4.06", "Al 2.88 0.03 -4.00", "Al -5.70 0.03 -4.02", "Ni -7.16 4.07 -2.15", "Ni -4.25 4.07 -2.15", "Ni -1.36 0.03 -2.10", "Al 0.01 2.09 -1.96", "Al -8.58 -1.98 -1.94", "Al 2.82 2.06 -1.97", "Al -5.71 -2.06 -2.01", "Ni -7.13 2.05 -4.03", "Ni -4.29 2.05 -4.03", "Ni -1.43 -1.99 -4.06", "Ni 1.44 -1.98 -4.05", "Ni 1.43 2.04 -4.07", "Ni -7.14 -1.98 -4.05", "Al -2.83 -1.98 -1.93", "Al 0.01 -4.01 -4.04", "Al -2.81 2.06 -1.98", "Ni -7.15 -4.01 -2.14"]}, "run_times": ["the ground state of a slab in VASP, in PBEsol and then RPBE and then r²SCAN (86 atoms): 847 s on 16 vCPUs (AMD EPYC).", "a core hole of a slab in VASP, in PBEsol and then RPBE and then r²SCAN, 9 runs (86 atoms): 971 to 1,527 s each on 16 vCPUs (AMD EPYC, Intel Xeon)."]}